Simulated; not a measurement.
{"formula": "SrNb2V2O11", "space_group": "Cm", "property": "lattice thermal conductivity", "of": {"temperature_K": 300}, "method": {"name": "harmonic phonons by finite displacements in r²SCAN", "program": "Our DFT code for the forces and phonopy 4.13 for the interpolation, with our own scripts for the force constants and sums", "known_error": "In our tests of r²SCAN, 11 of 136 crystals with a measured structure had an imaginary mode, and in 7 crystals whose lowest mode was at 20i to 73i cm⁻¹, VASP's lay within 9 cm⁻¹ of it."}, "notes": ["The remaining notes are on the crystal's structure and ground state.", "In our tests on thirteen oxides of pentavalent V, the gap in r²SCAN was from 13% narrower than the measured one to 30% wider, and more often wider."], "caution": "Some of these results are doubtful; see the notes after them.", "structure": {"cell": {"a": 9.526, "b": 5.552, "c": 9.504, "beta": 109.22}, "sites": [["Sr", "2a", 0, 0, 0], ["Nb", "2a", 0.0863, 0, 0.3896], ["Nb", "2a", 0.8271, 0, 0.6116], ["V", "2a", 0.3659, 0, 0.185], ["V", "2a", 0.5735, 0, 0.8157], ["O", "2a", 0.2326, 0, 0.2714], ["O", "2a", 0.2718, 0, 1.0063], ["O", "2a", 0.5986, 0, -0.0057], ["O", "2a", 0.7466, 0, 0.7896], ["O", "2a", 0.9269, 0, 0.4687], ["O", "4b", 0.192, 0.2505, 0.5164], ["O", "4b", 0.4745, 0.2593, 0.2262], ["O", "4b", 0.4743, 0.2592, 0.7445]], "relaxed_in": "r²SCAN", "starting_structure": "a calculated one from the Open Quantum Materials Database"}, "values": {"conductivity_W_per_m_K": null}, "ground_state": {"method": "r²SCAN", "program": "our DFT code", "energy_above_hull_meV_per_atom": 0, "magnetic_order": "none"}, "notes_on_the_results": {"notes": ["No conductivity was calculated, since the Boltzmann equation needs every phonon to be real.", "There are imaginary modes at 2 of the 6 wavevectors that were calculated. The lowest calculated mode is 41i cm⁻¹ at Γ. It has 50% of its kinetic energy on O and 42% on Sr, and moves the atoms mostly along b. O moves furthest. So the crystal would distort at 0 K, unless zero-point motion prevents it. Heat can make such a structure stable, which harmonic phonons can't show."]}, "run_times": {"this_property": ["Our DFT code, r²SCAN single point (16 atoms, 120 k-points): 32 s on 4 vCPUs (AMD EPYC).", "Our DFT code, r²SCAN single point, 241 runs: from 12 s (16 atoms, 120 k-points) to 52 s (32 atoms, 60 k-points) on 16 vCPUs (AMD EPYC), summing to 1.7 h.", "Our DFT code, r²SCAN DFPT permittivity and Born charges with their ground state (16 atoms, 64 k-points, further k-points of its own for the field's response): 21 s on 16 vCPUs (AMD EPYC).", "phonopy, phonon spectrum and thermal properties from given force constants (16 atoms): 6 s on 4 vCPUs (AMD EPYC).", "phonopy, phonon density of states from given force constants (16 atoms): 3 s on 4 vCPUs (AMD EPYC).", "Together these used 27 vCPU-hours."]}}